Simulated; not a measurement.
{"formula": "Ti5MoC6", "space_group": "C2/m", "property": "optical response and colour of a metal", "method": {"name": "r²SCAN", "program": "dft", "known_error": "In our tests on 21 metals, its reflectance near 633 nm missed the measured one by 4 percentage points in the median, but by 19 to 28 in copper, TiN and AuAl₂, and in an earlier test by 38 in VN."}, "notes": ["The spectrum is that of independent particles, without local fields or spin–orbit coupling. The free electrons' damping isn't calculated, but taken as 0.1 eV. The transitions between bands are smeared by 0.1 eV, and their lifetimes, which would smooth peaks and dips, are left out.", "A reflectance is a flat surface's at normal incidence, and the colour is that of its mirror reflection in daylight. They and ε are means over polarisations. The film is free-standing and has that mean ε, and the sunlight is AM1.5G. The sphere is far smaller than the wavelength, and a value for a range is a mean over photon energy.", "The lowest plasmon is taken as the first energy at which ε₁ rises through zero with an ε₂ under 2, or under 5 if that zero is sharp. The strongest peak of energy loss can lie far higher. Over 8 eV ε₁ often grazes zero, so the plasmon can be many eV wide, and another zero could have counted. Its energy hasn't been tested against measurement."], "values": {"unscreened_plasma_energy_of_free_electrons_eV": 4.47, "least_unscreened_plasma_energy_over_polarisations_eV": 4.07, "polarisation_of_plasmon_and_onset": "in the direction in which the crystal conducts best", "lowest_plasmon_eV": 12.4, "interband_onset_eV": null, "reflectance_percent": {"450 nm": 48, "550 nm": 46, "633 nm": 43, "650 nm": 43}, "permittivity_at_633_nm": {"ε1": 12, "ε2": 14}, "interband_ε2": {"0.5 eV": 30, "0.75 eV": 28, "1 eV": 15, "1.25 eV": 12, "1.5 eV": 11, "2 eV": 15, "3 eV": 25, "5 eV": 12}, "colour_CIELAB": {"L*": 73, "a*": 0, "b*": -4, "C*": 4}, "sunlight_absorbed_by_an_opaque_piece_percent": 50, "daylight_through_a_10_nm_film_percent": 25, "width_of_hyperbolic_range_eV": 0.0, "absorption_of_a_small_sphere_in_water_um2_per_um3": {"400 to 700 nm": 8.8, "700 to 1350 nm": 7.7}, "mean_interband_ε2_from_800_to_2500_nm": 18}, "structure": {"cell": {"a": 5.296, "b": 9.176, "c": 5.296, "beta": 109.46}, "sites": [["Ti", "2a", 0, 0, 0], ["Ti", "4g", 0, 0.3319, 0], ["Ti", "4h", 0, 0.1666, 0.5], ["Mo", "2d", 0, 0.5, 0.5], ["C", "4i", 0.2497, 0, 0.7502], ["C", "8j", 0.2498, 0.167, 0.2507]], "relaxed_in": "r²SCAN", "starting_structure": "a calculated one from the Alexandria database"}, "ground_state": {"method": "r²SCAN", "program": "dft", "energy_above_hull_meV_per_atom": 18, "magnetic_order": "none"}, "notes_on_the_results": {"notes": ["The free electrons' plasma energy is 4.47 eV (4.8 at 39° from c, 4.6 at 20° from a and 4.1 along b). The plasmon is given for light polarised in the direction in which the crystal conducts best. That polarisation's ε₁ first rises through zero at 1.24 eV, but with an ε₂ of 10 that is too damped to count as a plasmon. The lowest zero that is sharp, or has little loss, is the plasmon at 12.40 eV.", "Up to 8 eV, the mean ε₂ of the transitions between bands has a local peak of 25 at 3.0 eV. For light polarised in the direction in which the crystal conducts best, the ε₂ of the transitions between bands is already over 1 at 0.3 eV, the lowest energy that is looked at, so no onset is given. A clear window, in which it stays under 1 just above the plasmon, is looked for only where the plasmon lies under 5 eV.", "At 633 nm, depending on the polarisation, the reflectance runs from 42 to 44%, a contrast of 2 points.", "Between 0.5 and 5 eV, a small sphere of it in water absorbs with its most prominent peak at 1.21 eV, where its cross-section for each volume is 9.8 μm² per μm³ and ε is −1.1 + 10i for the polarisation that absorbs most. By 5 eV that cross-section has risen further, to 41. The sphere's plasmon needs ε₁ near −3.5 and a small ε₂.", "From 5.22 eV to 5.54 eV, ε₁ is negative for one polarisation and positive for another, and that is the widest of several such stretches. But to count as hyperbolic it has to be larger in size than ε₂ in both, and no such range is 0.05 eV wide. Within that stretch it comes nearest at 5.47 eV, where ε is −0.37 + 11i nearly perpendicular to the ab plane and 0.37 + 12i at 6° from a."]}, "run_times": {"this_property": ["r²SCAN single point with independent-particle optics (12 atoms, 8×8×8 k-mesh, 72 empty bands): 7.6 min on 16 vCPUs (AMD EPYC)."]}}